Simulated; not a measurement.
{"formula": "KSb2(PO4)(SO4)2", "space_group": "P-1", "property": "spin–orbit splittings at the band edges", "method": {"name": "r²SCAN with spin–orbit coupling", "program": "dft", "known_error": "In our tests on 11 semiconductors with no atom heavier than tellurium, r²SCAN's split-off energies were typically 5% under the measured ones (in Carrier and Wei, arXiv:cond-mat/0403409), while its gaps are usually too narrow, and its spin splittings have had only one test against measurement (Sakano et al., arXiv:1205.3005)."}, "notes": ["The bands, and so the gap, were made self-consistent with spin–orbit coupling, with no atom moved.", "The crystal has an inversion, which with time reversal keeps every level twofold, so no band's spins are split.", "Coordinates of k are in the reciprocal axes of the conventional cell.", "The remaining notes are on the crystal's structure and ground state.", "The gap in r²SCAN is typically 20 to 30% too narrow, by our tests."], "values": {"r²SCAN_gap_without_the_coupling_eV": 4.77, "r²SCAN_gap_with_the_coupling_eV": 4.7, "valence_top_at": "zone-boundary point k = (0.5, 0.5, 0.5)", "conduction_bottom_at": "near k = (0.48, 0.17, −0.29)", "valence_spin_splitting_meV": 0, "valence_spin_splitting_coefficient_α_eV_Å": 0, "conduction_spin_splitting_meV": 0, "conduction_spin_splitting_coefficient_α_eV_Å": 0}, "structure": {"cell": {"a": 5.175, "b": 7.951, "c": 12.629, "alpha": 82.52, "beta": 87.62, "gamma": 86.72}, "sites": [["K", "2i", 0.2266, 0.3402, 0.1492], ["Sb", "2i", 0.2799, 0.2332, 0.4622], ["Sb", "2i", 0.3121, 0.1968, 0.8324], ["P", "2i", 0.2336, 0.5347, 0.6429], ["S", "2i", 0.2027, 0.8882, 0.3399], ["S", "2i", 0.2395, 0.7791, 0.0188], ["O", "2i", -0.0018, 0.6904, 0.0577], ["O", "2i", 0.0137, 0.3478, 0.36], ["O", "2i", 0.0715, 0.1074, 0.6877], ["O", "2i", 0.2102, 0.4263, 0.7529], ["O", "2i", 0.2224, 0.8321, 0.4557], ["O", "2i", 0.243, 0.9445, 0.0569], ["O", "2i", 0.2493, 0.4357, 0.5476], ["O", "2i", 0.2708, 0.7799, 0.9042], ["O", "2i", 0.3135, 0.0559, 0.3112], ["O", "2i", 0.3543, 0.7611, 0.2803], ["O", "2i", 0.4643, 0.667, 0.072], ["O", "2i", 0.475, 0.6385, 0.6444]], "relaxed_in": "r²SCAN", "starting_structure": "a calculated one from the Materials Project"}, "ground_state": {"method": "r²SCAN", "program": "dft", "energy_above_hull_meV_per_atom": 0, "magnetic_order": "none"}, "notes_on_the_results": {"notes": ["Without the coupling, neither edge is a threefold level that lies clear of the other bands, so no split-off energy is given."]}, "run_times": {"this_property": ["r²SCAN+SOC single point with band energies (36 atoms, 24 k-points, with a search for the band edges over many further k-points): 42 s on 16 vCPUs (Intel Xeon)."]}}